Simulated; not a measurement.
{"formula": "C4H6Mn2O6", "space_group": "P2_1/c", "property": "magnetocrystalline anisotropy and orbital moments", "method": {"name": "r²SCAN with spin–orbit coupling, in the projected form, by second variation, without the spins' canting", "program": "dft", "known_error": "On insulators with first-row d³ or high-spin d⁵ ions in our tests, it missed the measured anisotropy by up to 0.35 meV per magnetic atom. On eight of those in the DFT code, second variation missed by up to 0.13 meV, which was half of that crystal's measured value, and gave the wrong sign for one with a tiny anisotropy. r²SCAN has no unique form for spins that can tilt. On 60 random magnets with small cells, in the DFT code but with older PAW data and coarser k-meshes, the spin–orbit part in its multicollinear form, which we trust less, differed from the projected form's by a median of 21%, and had the other sign for 6."}, "notes": ["These values belong to the calculated collinear order, which may well not be the real one, and another order would have others.", "Spin–orbit coupling is added to the collinear state by second variation. In r²SCAN the spin moments within atomic spheres are Mn ±4.22 μB. This calculation leaves out the U, so its moments and gap differ from the ground state's. Without spin–orbit coupling, and on a rough k-mesh, the gap is about 3.0 eV.", "The anisotropy is for 0 K, and includes the dipolar energy.", "The remaining notes are on the crystal's structure and ground state.", "In our tests on oxides of divalent Mn or Ni, the gap in r²SCAN with a U was mostly too narrow, by up to 1.8 eV.", "r²SCAN+U+rVV10 can choose the wrong magnetic order, or give one to a crystal that really has none."], "caution": "Some of these results are doubtful; see the notes after them.", "values": {"anisotropy_constant_MJ_per_m3": 0.07, "anisotropy_energy_meV_per_magnetic_atom": 0.037, "easy_axis": "[0.10 0 1]", "hard_axis": "b", "direction_is_clear_of_the_known_error": false}, "structure": {"cell": {"a": 7.911, "b": 7.407, "c": 5.836, "beta": 92.06}, "sites": [["Mn", "4e", 0.0267, 0.1017, 0.2571], ["H", "4e", 0.194, 0.6851, 0.9247], ["H", "4e", 0.4357, 0.6917, 0.55], ["H", "4e", 0.4926, 0.5297, 0.7585], ["C", "4e", 0.3009, 0.1414, 0.9113], ["C", "4e", 0.4816, 0.0762, 0.9154], ["O", "4e", 0.0746, 0.6596, 0.9097], ["O", "4e", 0.1842, 0.0263, 0.9448], ["O", "4e", 0.2736, 0.1945, 0.3725]], "relaxed_in": "r²SCAN+U+rVV10 (U = 1.7 eV on Mn)", "starting_structure": "a measured one from the Crystallography Open Database"}, "ground_state": {"method": "r²SCAN+U+rVV10", "program": "dft", "energy_above_hull_meV_per_atom": 76, "magnetic_order": "antiferromagnetic"}, "notes_on_the_results": {"notes": ["In the calculated order, spins are parallel out to 3.37 Å, and opposed in all of the Mn–Mn pairs at 3.65 Å and in all at 3.73 Å. The real crystal's pattern can be another.", "The easiest direction comes out as [0.10 0 1]. Spins along [1 0 −0.14] cost 0.0371 meV per magnetic atom more, and along b, the hardest, 0.1083. The barrier between the first two is K = 0.070 MJ/m³. K is less than semilocal functionals usually miss by in an insulator, so which direction is easier isn't settled.", "In meV per magnetic atom, the energy along [1 0 −0.14] less that along [0.10 0 1] is made of +0.0061 from spin–orbit coupling in second variation and +0.0310 from the dipolar fields between the atoms (without a sample's shape). Half the change in each element's spin–orbit energy is Mn +0.0102, H +0.0000, C +0.0001, O −0.0038. That splits what two elements cause together equally between them, and would add up to the first part if second order were exact.", "Orbital moments projected on orthogonalised (Löwdin) atomic orbitals are all under 0.002 μB.", "The dipolar part is summed over the spin density of the run without spin–orbit coupling. It leaves out each atom's field on itself, taking an atom to be all the points that lie nearest to it. With touching spheres as the atoms, it would be +0.0284 meV per magnetic atom, in place of +0.0310.", "In its projected form, r²SCAN sees the spin density only along the direction that is being tested, so a tilt of the spins away from that direction has no exchange field. Symmetry lets the spins cant when they lie along some of these directions. The projected form leaves out the energy of that canting, which can exceed the whole anisotropy, and reverse its sign. Second variation in the multicollinear form, which includes canting but can also give an ion a false anisotropy, above all one of spin ½, would make the whole energy along [1 0 −0.14] less that along [0.10 0 1] +0.0370 meV per magnetic atom, in place of +0.0371.", "The finest k-mesh has 288 points, with a smearing of 0.05 eV. The directions are compared by their free energies at that smearing. The PAW data and the cutoff, of 594 eV, are the defaults of the DFT code."]}, "run_times": {"this_property": ["r²SCAN single point (36 atoms, 36 k-points, spin-polarised): 46 s on 4 vCPUs (Intel Xeon).", "NumPy and SciPy, dipolar sum over the spin density: 39 s on 4 vCPUs (Intel Xeon).", "r²SCAN single point with force-theorem magnetic anisotropy, continued from the converged state, 2 runs (36 atoms, 36 k-points, 288-point k-mesh for the non-self-consistent bands, spin-polarised): 6.6 to 7.3 min each on 4 vCPUs (Intel Xeon).", "Together these used 62 vCPU-minutes."]}}